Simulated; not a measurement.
{"subject": "Diffusion of one Bi adatom at an A step (with a square microfacet) of Ir(111)", "series": ["Adatoms at an A step (with a square microfacet) of Ir(111), in which the adatom changes", "Bi adatoms at an A step (with a square microfacet) of metals' close-packed faces, in which the substrate's metal changes"], "substrate": "The cell has Ir₈₀ and one adatom, in 10.84 × 11.18 Å at 90°, and is 24.3 Å high. It was cut from the fcc crystal (a = 3.834 Å in r²SCAN+rVV10), with close-packed rows along x, and its lowest 40 atoms are held. The slab is the vicinal (3 2 2) face, whose straight steps have no kinks and lie only four or five rows apart. The clean slab was relaxed in each semilocal method, also from one random shake, which found nothing lower by over 0.02 eV. No other reconstruction was tried, whatever the real face does.", "method": {"r²SCAN+rVV10": "Plane-wave PAW in the DFT code, with a cutoff of 570 eV (the middle of a smooth one), 3 × 3 k-points centred on Γ, Gaussian smearing of 0.15 eV extrapolated to zero, and a dipole correction. Sites and saddles were run without spin, unless a test of each found a lower magnetic state. Each site and saddle is converged to 0.03 eV/Å on DFT's own forces, and each saddle's DFT curvature along its path is negative or nearly zero, unless a doubt says otherwise. Forces had an SCF tolerance of 1e-6 eV an atom, which is looser than the default. Each energy had the default, and the program's search for lower electronic states.", "PBEsol": "Converged in the same way at its own lattice constant (-0.1%), with a cutoff of 420 eV. Its points began at r²SCAN+rVV10's, and it had no search of its own for other sites or paths.", "RPBE": "Converged in the same way at its own lattice constant (+1.4%), with a cutoff of 420 eV. Its points began at r²SCAN+rVV10's, and it had no search of its own for other sites or paths.", "search": "The learned potential PET-MAD-S v1.6.0 and then PET-OMAD-S v1.0.0, corrected to this case's 45 r²SCAN+rVV10 points, proposed the structures. From 18 unlike places it found 8 sites and traced 5 paths between sites, and 5 exchanges with one surface atom, of which DFT followed the lowest if it came within about 0.6 eV of the hops. Every energy here is DFT's, but which sites a saddle joins, and the stability of each point in other directions, rest on that corrected potential. An exchange that DFT didn't follow can still end far below the adatom's lowest site.", "left_out": "The energies have no zero-point or thermal part, and no spin–orbit coupling. The cell is neutral, and the surface has no defects but those named."}, "known_errors": ["Against 5 measured barriers along steps, r²SCAN+rVV10's median error is 35% (0.27 eV), and against 10 measured Ehrlich–Schwoebel barriers it is 0.15 eV (120% of their mean size), with 0.68 eV the worst. PBEsol's are 39% and 136%, and RPBE's 30% and 98%. Always guessing the median measured value would err by 18% and 0.05 eV (44%), so both miss our marks. It was noticed afterwards that one measured descent probably counts from a trap at the step's brink. Counted so, r²SCAN+rVV10's median error falls to 0.10 eV (85%), which still misses. Real steps have kinks, at which descent can be easier. On flat faces, mostly of metals, r²SCAN+rVV10's barriers have a median error of 26% against 87 measurements, which misses our mark of 20%.", "Against 26 measured adsorption energies of metal atoms, nearly all on metals, r²SCAN+rVV10's median error is 26% (0.53 eV; always guessing the measured median gives 15%), and it binds too strongly in 21. That misses our mark of 10%.", "A harder search from other starts, begun on another potential, was made for 7 random cases of this sort (1 slower one had not ended, and may do worse). It changed none of 27 barriers by over 0.03 eV, and 1 more had a value in only one of the searches. Rearranged structures are only met by chance, and it met one over 0.1 eV below the usual search's lowest in none of those cases.", "In 4 random cases at steps, one more layer with a finer k-mesh and more vacuum changed barriers by a mean of 0.02 eV (4% of their mean size) and at most 0.05 eV, and adsorption energies by a mean of 0.01 eV (1% or less of their mean size) and at most 0.01 eV. It changed one case's Ehrlich–Schwoebel barriers by more, from +0.09 to -0.06 eV by a hop, and from -0.07 to -0.16 by exchange. Wider terraces weren't tried. "], "meanings": "An adsorption energy is from the clean slab and the free atom, and is negative where the atom binds. The terrace's hop runs along the step, between the first and second rows behind the edge's own. A barrier for descending counts from the lowest site at the brink, or from the terrace's if the brink has none. An Ehrlich–Schwoebel barrier is the descent's saddle less that of the terrace's hop. In an exchange the adatom takes the place of an atom of the edge, and pushes it out to the step's foot. Exchange on the terrace and along the foot isn't covered, though on some (100) faces it is the terrace's easier move.", "energies_eV": {"barrier for hopping on the terrace": {"r²SCAN+rVV10": 0.29, "PBEsol": 0.264, "RPBE": 0.25}, "barrier for hopping along the step's foot": {"r²SCAN+rVV10": 0.603, "PBEsol": 0.596, "RPBE": 0.554}, "barrier for descending by a hop": {"r²SCAN+rVV10": 0.192, "PBEsol": 0.201, "RPBE": 0.139}, "Ehrlich–Schwoebel barrier, by a hop": {"r²SCAN+rVV10": -0.073, "PBEsol": -0.086, "RPBE": -0.139}, "energy at the step's foot, from the terrace": {"r²SCAN+rVV10": -1.041, "PBEsol": -1.07, "RPBE": -0.86}, "adsorption energy at the step's foot": {"r²SCAN+rVV10": -5.456, "PBEsol": -5.694, "RPBE": -4.526}}, "agreement_between_methods": ["The barrier for hopping along the step's foot spans 0.049 eV among these 3 methods, or 8% of their mean size.", "The adsorption energy at the step's foot spans 1.168 eV among these 3 methods, or 22% of their mean size.", "They agree on the sign of each energy that more than one of them gives."], "rates_per_second": {"about": "At 25, 100, 250 and 400 °C, for crossing one copy of that saddle from the site that its barrier counts from, by transition-state theory with no tunnelling or recrossing. Every method takes r²SCAN+rVV10's prefactors, which treat the adatom alone, on a held slab, as a quantum harmonic oscillator. The prefactors haven't been checked against measurements, and an error of 0.1 eV in a barrier changes a rate 49-fold at 25 °C and 5.6-fold at 400 °C.", "hopping on the terrace": {"prefactor": "1.5e12, 1.5e12, 1.5e12, 1.5e12 (from vibrations of 1.9, 1.9 and 4.3 THz at the site, and 2.4 and 4.3 THz across the saddle)", "r²SCAN+rVV10": "1.9e7, 1.9e8, 2.5e9, 1.0e10", "PBEsol": "5.3e7, 4.2e8, 4.4e9, 1.6e10", "RPBE": "9.2e7, 6.5e8, 6.0e9, 2.1e10", "fastest_over_slowest": "4.7, 3.5, 2.4, 2"}, "hopping along the step's foot": {"prefactor": "2.1e12, 2.1e12, 2.1e12, 2.1e12 (from vibrations of 1.9, 2.3 and 3.5 THz at the site, and 1.9 and 3.8 THz across the saddle)", "r²SCAN+rVV10": "1.4e2, 1.5e4, 3.3e6, 6.4e7", "PBEsol": "1.8e2, 1.9e4, 3.8e6, 7.3e7", "RPBE": "9.1e2, 6.9e4, 9.7e6, 1.5e8", "fastest_over_slowest": "6.7, 4.6, 3, 2.3"}, "descending by a hop": {"prefactor": "1.3e12, 1.3e12, 1.3e12, 1.3e12 (from vibrations of 1.6, 1.9 and 4.3 THz at the site, and 2.3 and 4.4 THz across the saddle)", "note": "The barrier is under 3 kT from 400 °C in RPBE. The motion is then no longer by separate hops, and the rate is only a scale.", "r²SCAN+rVV10": "7.2e8, 3.2e9, 1.8e10, 4.6e10", "PBEsol": "5.1e8, 2.4e9, 1.5e10, 4.0e10", "RPBE": "5.7e9, 1.7e10, 5.8e10, 1.2e11", "fastest_over_slowest": "11, 6.9, 4, 2.9"}}, "sites_and_saddles_in_r²SCAN+rVV10": {"terrace site": {"nearest_neighbours_A": "2 Ir at 2.70, 1 Ir at 2.71", "distance_beyond_the_edge's_row_A": -3.79, "height_over_the_edge's_row_A": 2.28, "most_displaced_atom_of_the_slab": "Ir, by 0.08 Å", "adatom's_Bader_charge_e": 0.61, "adatom's_Hirshfeld_moment_muB": 0.0, "change_in_the_work_function_eV": -0.5, "atoms_around_the_adatom_A": "Bi 0.00 0.00 0.00; Ir -1.39 0.34 -2.29; Ir 1.39 0.34 -2.29; Ir 0.00 -2.00 -1.82; Ir -2.74 -1.98 -1.88; Ir 2.74 -1.98 -1.88; Ir 0.00 2.67 -2.80"}, "saddle on the terrace": {"energy_over_the_terrace_site_eV": 0.29, "nearest_neighbours_A": "2 Ir at 2.64", "distance_beyond_the_edge's_row_A": -3.38, "height_over_the_edge's_row_A": 2.28, "most_displaced_atom_of_the_slab": "Ir, by 0.09 Å", "adatom's_Bader_charge_e": 0.61, "adatom's_Hirshfeld_moment_muB": 0.0, "change_in_the_work_function_eV": -0.53, "adatom's_rough_share_of_the_motion_along_the_path": 0.93, "atoms_around_the_adatom_A": "Bi 0.00 0.00 0.00; Ir 0.74 -1.63 -1.93; Ir -0.69 0.79 -2.42; Ir -2.02 -1.56 -1.90; Ir 2.06 0.73 -2.38; Ir -0.67 -3.81 -1.57"}, "site at the brink": {"energy_over_the_terrace_site_eV": 0.025, "nearest_neighbours_A": "2 Ir at 2.69, 1 Ir at 2.74", "distance_beyond_the_edge's_row_A": -0.55, "height_over_the_edge's_row_A": 2.24, "most_displaced_atom_of_the_slab": "Ir, by 0.08 Å", "adatom's_Bader_charge_e": 0.53, "adatom's_Hirshfeld_moment_muB": 0.0, "change_in_the_work_function_eV": -0.45, "atoms_around_the_adatom_A": "Bi 0.00 0.00 0.00; Ir -1.41 -1.03 -2.05; Ir 1.41 -1.03 -2.05; Ir 0.00 1.25 -2.44; Ir -2.73 1.23 -2.50; Ir 2.73 1.23 -2.50"}, "saddle of the descent by a hop": {"energy_over_the_terrace_site_eV": 0.217, "nearest_neighbours_A": "2 Ir at 2.61", "distance_beyond_the_edge's_row_A": 0.42, "height_over_the_edge's_row_A": 2.22, "most_displaced_atom_of_the_slab": "Ir, by 0.07 Å", "adatom's_Bader_charge_e": 0.51, "adatom's_Hirshfeld_moment_muB": 0.0, "change_in_the_work_function_eV": -0.54, "adatom's_rough_share_of_the_motion_along_the_path": 0.98, "atoms_around_the_adatom_A": "Bi 0.00 0.00 0.00; Ir 1.40 -0.05 -2.20; Ir -1.40 -0.05 -2.20; Ir 0.00 2.20 -2.64; Ir -2.72 2.18 -2.67; Ir 2.72 2.18 -2.67"}, "site at the step's foot": {"energy_over_the_terrace_site_eV": -1.041, "nearest_neighbours_A": "2 Ir at 2.82, 2 Ir at 2.85, 1 Ir at 2.92", "distance_beyond_the_edge's_row_A": 2.45, "height_over_the_edge's_row_A": 0.32, "most_displaced_atom_of_the_slab": "Ir, by 0.06 Å", "adatom's_Bader_charge_e": 0.62, "adatom's_Hirshfeld_moment_muB": 0.0, "change_in_the_work_function_eV": -0.31, "atoms_around_the_adatom_A": "Bi 0.00 0.00 0.00; Ir -1.37 2.35 -0.77; Ir 1.37 2.35 -0.77; Ir -1.39 0.23 -2.48; Ir 1.39 0.23 -2.48; Ir 0.00 -2.07 -2.06; Ir 0.00 2.53 -3.01; Ir -2.73 -2.05 -2.11; Ir 2.73 -2.05 -2.11"}, "saddle along the step's foot": {"energy_over_the_terrace_site_eV": -0.438, "nearest_neighbours_A": "1 Ir at 2.68, 1 Ir at 2.80, 1 Ir at 2.90, 1 Ir at 3.08", "distance_beyond_the_edge's_row_A": 2.91, "height_over_the_edge's_row_A": 0.22, "most_displaced_atom_of_the_slab": "Ir, by 0.12 Å", "adatom's_Bader_charge_e": 0.65, "adatom's_Hirshfeld_moment_muB": 0.0, "change_in_the_work_function_eV": -0.32, "adatom's_rough_share_of_the_motion_along_the_path": 0.97, "atoms_around_the_adatom_A": "Bi 0.00 0.00 0.00; Ir -0.35 0.73 -2.56; Ir 1.05 -1.59 -2.05; Ir -0.33 2.77 -0.78; Ir -1.70 -1.57 -2.04; Ir 2.41 0.70 -2.45; Ir 2.39 2.78 -0.78; Ir -3.07 0.70 -2.45"}}, "clean_surface": {"work_function_eV": {"r²SCAN+rVV10": 5.49, "PBEsol": 5.48, "RPBE": 5.22}}, "free_atom": {"moment_muB": {"r²SCAN+rVV10": 3.0, "PBEsol": 3.0, "RPBE": 3.0}}, "run_times": ["r²SCAN+rVV10 relaxation of a bulk metal in the DFT code (1 atoms): 12 s on 8 vCPUs (AMD EPYC).", "r²SCAN+rVV10 relaxation of a clean slab (80 atoms): 1,100 s on 16 vCPUs (AMD EPYC).", "search for sites and paths on the learned potential PET-MAD-S v1.6.0 (81 atoms): 423 s on 8 vCPUs (Intel Xeon).", "r²SCAN+rVV10 single points that steer the search in the DFT code, 5 runs (81 atoms): 10 to 22 s each on one H100.", "search for sites and paths on the learned potential PET-OMAD-S v1.0.0, corrected to the DFT points so far, 5 runs (81 atoms): 109 to 393 s each on 8 vCPUs (AMD EPYC, Intel Xeon).", "r²SCAN+rVV10 points that settle a minimum, and its search for lower states, in the DFT code, 4 runs (81 atoms): 61 to 79 s each on one H100.", "r²SCAN+rVV10 points that settle a saddle, and its search for lower states, in the DFT code, 5 runs (81 atoms): 60 to 118 s each on one H100.", "r²SCAN+rVV10 single point of a clean slab, with the search for lower states, in the DFT code (80 atoms): 826 s on 16 vCPUs (AMD EPYC).", "r²SCAN+rVV10 states of a free atom in the DFT code (1 atoms): 66 s on 8 vCPUs (AMD EPYC).", "r²SCAN+rVV10 single points for the adatom's vibrations in the DFT code, 6 runs (81 atoms): 28 to 32 s each on one H100.", "PBEsol relaxation of a bulk metal in the DFT code (1 atoms): 8 s on 8 vCPUs (AMD EPYC).", "PBEsol relaxation of a clean slab, 2 runs (80 atoms): 39 to 290 s each on 16 vCPUs (AMD EPYC).", "PBEsol single point of a clean slab, with the search for lower states, in the DFT code (80 atoms): 305 s on 16 vCPUs (AMD EPYC).", "PBEsol states of a free atom in the DFT code (1 atoms): 13 s on 8 vCPUs (AMD EPYC).", "PBEsol points that settle a minimum, and its search for lower states, in the DFT code, 3 runs (81 atoms): 28 to 38 s each on one H100.", "PBEsol points that settle a saddle, and its search for lower states, in the DFT code, 3 runs (81 atoms): 31 to 42 s each on one H100.", "RPBE relaxation of a bulk metal in the DFT code (1 atoms): 9 s on 8 vCPUs (AMD EPYC).", "RPBE relaxation of a clean slab, 2 runs (80 atoms): 39 to 423 s each on 16 vCPUs (AMD EPYC).", "RPBE single point of a clean slab, with the search for lower states, in the DFT code (80 atoms): 300 s on 16 vCPUs (AMD EPYC).", "RPBE states of a free atom in the DFT code (1 atoms): 14 s on 8 vCPUs (AMD EPYC).", "RPBE points that settle a minimum, and its search for lower states, in the DFT code, 3 runs (81 atoms): 27 to 38 s each on one H100.", "RPBE points that settle a saddle, and its search for lower states, in the DFT code, 3 runs (81 atoms): 33 to 53 s each on one H100."]}